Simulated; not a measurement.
{"formula": "NaInSnS4", "space_group": "I-4", "property": "point defect", "of": {"defect": "Sn on In's site"}, "method": {"name": "HSE06 supercell at one k-point, with the atoms held where r²SCAN+rVV10 left them after a search in PBEsol, and corrected for its size", "program": "VASP 6.6.1, with our DFT code for the band gap and the permittivities, and pydefect 0.10.1 for the correction"}, "notes": ["Charges from +1 to −1 were calculated, in a supercell of 56 atoms whose images lie 12.8 Å apart. There, at one mean-value k-point, away from Γ, VASP relaxed eleven defect structures with PBEsol, and then, with r²SCAN+rVV10, the best at each charge that the defect held. A relaxation stops, often at its first step in the second functional, once it is predicted to gain under 4 meV more in the first or 8 meV in the second, and that gain is counted. One that runs out of steps may have up to 50 meV left. The size correction (after Kumagai and Oba) uses a static permittivity of 7.5 to 9.8 by axis.", "VASP then ran HSE06 on four of the defect's structures and on the perfect cell, with the atoms held. Those are the states that were stable in r²SCAN or might become so, and the hybrid hasn't tested any other charge. The valence-band top is the perfect cell's highest level, moved by r²SCAN's step from its k-point to the true top, and the gap of 3.2 eV is HSE06's by our DFT code. These values leave out spin–orbit coupling, which hardly changes the ground state's gap.", "Only the nearest neighbours are listed, so longer bonds may be left out.", "The remaining notes are on the crystal's structure and ground state.", "The gap in r²SCAN+rVV10 is typically 20 to 30% too narrow, by our tests."], "caution": "Some of these results are doubtful; see the notes after them.", "values": {"host_band_gap_eV": 3.17, "stable_charges": [1, -1], "transition_levels": [{"charges": "+1/-1", "above_valence_band_eV": 2.39, "below_conduction_band_eV": 0.79}]}, "structure": {"cell": {"a": 6.399, "c": 8.996}, "sites": [["Na", "2a", 0, 0, 0], ["In", "2c", 0, 0.5, 0.25], ["Sn", "2b", 0, 0, 0.5], ["S", "8g", 0.2242, 0.2227, 0.3563]], "relaxed_in": "r²SCAN+rVV10", "starting_structure": "a calculated one from the Alexandria database"}, "ground_state": {"method": "r²SCAN+rVV10", "program": "our DFT code", "energy_above_hull_meV_per_atom": 81, "magnetic_order": "none"}, "notes_on_the_results": {"notes": ["As the Fermi level rises through the gap, the defect's charge goes from +1 to −1. (+1/−1) lies 2.39 eV above the valence-band top and 0.79 eV below the conduction-band bottom. It takes more than one electron at once (negative U), and there the charge 0 lies 0.18 eV higher.", "Counting from the valence-band top, the study from r²SCAN+rVV10's energies, in the same gap, has (+1/0) at 2.08 eV; (0/−1) unsettled at 2.50 eV. That study's energy at a charge of 0 isn't plain r²SCAN's, whose self-interaction tends to spread a carrier. The trapped electron's energy is taken from its orbital, as calculated in the same structure without that carrier. Not all of that study's levels are settled.", "At a charge of +1, it has 4 S at 2.41 Å, where In had 4 S at 2.47 Å. At a charge of −1, it has 4 S at 2.61 to 2.77 Å, where In had 4 S at 2.47 Å, and lies 0.9 Å off the site.", "With self-interaction taken out, the study in r²SCAN traps an electron 1.10 eV from the conduction-band bottom, at a charge of 0. Methods can differ by half an eV or more on such a carrier, even on one structure.", "HSE06 often makes so wide a gap too narrow, by a few tenths of an eV or, in the widest, by over 2 eV, so levels may lie further from one edge or both than is given, and one just inside the true gap may be missed.", "The remaining notes are on the crystal's structure and ground state.", "The crystal lies 81 meV per atom above another structure of this formula, one from our own calculations in space group P2/m."], "on_the_method": {"known_error": "This sort of defect wasn't checked systematically, but donors' levels deeper than 0.1 eV were 0.3 eV from measured ones on average, and anion vacancies' 0.5 eV."}}, "run_times": {"this_property": ["Our DFT code, r²SCAN single point, 2 runs (7 atoms): 8 s (4×4×4 k-mesh) and 12 s (192 k-points) on 4 vCPUs (Intel Xeon).", "Our DFT code, r²SCAN single point with band energies, 3 runs (7 atoms): from 6 s (4×4×4 k-mesh, bands at 3 k-points) to 17 s (4×4×4 k-mesh, bands at 75 k-points) on 4 vCPUs (Intel Xeon), summing to 31 s.", "Our DFT code, HSE06 single point with band energies (7 atoms, 4×4×4 k-mesh, bands at 2 k-points): 33 s on 16 vCPUs (Intel Xeon).", "Our DFT code, r²SCAN DFPT Γ-point phonons, permittivity and Born charges with their ground state (7 atoms, 75 k-points, further k-points of its own for the field's response): 21 s on 16 vCPUs (Intel Xeon).", "pydefect, finite-size charge corrections, 16 runs: 2 to 3 s each on 4 vCPUs, summing to 37 s.", "Its runs, timed or not, include those on the perfect crystal, and the semilocal search for the defect's structures."]}}